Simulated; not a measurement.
{"formula": "CsCdInTe3", "space_group": "C2/c", "property": "relaxed structure and ground state", "method": {"name": "MS2", "program": "VASP 6.6.1", "in_general": "The crystal is relaxed with density functional theory in VASP, a plane-wave PAW code, using MS2, a meta-GGA functional, with spin. DFT starts from a learned potential's guess (PET-MAD or PET-OMat) where that lies near the starting structure, and from the starting structure too where the guess goes far. A few collinear magnetic orders are tried wherever a moment survives, and the relaxation keeps the starting symmetry unless such an order lowers it. All this is at 0 K, for perfectly ordered crystals, without zero-point energy, spin–orbit coupling, a Hubbard U or long-range dispersion forces. VASP gives the energies, forces and stresses, and our own optimiser moves the atoms and the cell, with the stress corrected for the finite cutoff. In our tests, runs on one structure settled in states up to 0.17 eV per atom apart, and volumes were up to 8% too small.", "caveats": ["Spin–orbit coupling, which is left out, may narrow this gap. In our tests on 257 tellurides, pooled over methods from PBE and r²SCAN to hybrids and G₀W₀, it took 0.2 eV off the gap in the median, and up to 0.6."]}, "values": {"volume_Å3_per_atom": 40.74, "density_g_per_cm3": 5.05, "formation_energy_eV_per_atom": -0.65, "band_gap_eV": 1.53, "least_direct_gap_eV": 1.53, "magnetic_order": "none"}, "structure": {"cell": {"a": 12.657, "b": 12.655, "c": 24.625, "beta": 97.42}, "sites": [["Cs", "8f", 0.0821, 0.3118, 0.0767], ["Cs", "8f", 0.167, 0.062, 0.4232], ["Cd", "4e", 0, 0.4396, 0.25], ["Cd", "4e", 0, 0.9363, 0.25], ["Cd", "8f", 0.2482, 0.3121, 0.7496], ["In", "8f", 0.0323, 0.312, 0.8768], ["In", "8f", 0.218, 0.0619, 0.6233], ["Te", "8f", 0.0746, 0.1864, 0.5534], ["Te", "8f", 0.0981, 0.0727, 0.1807], ["Te", "8f", 0.117, 0.447, 0.6803], ["Te", "8f", 0.1327, 0.3034, 0.3198], ["Te", "8f", 0.1524, 0.1775, 0.8192], ["Te", "8f", 0.1752, 0.4363, 0.9468]], "relaxed_in": "MS2", "starting_structure": "a measured one from the Crystallography Open Database", "before_relaxation": {"space_group": "C2/c", "cell": {"a": 12.523, "b": 12.517, "c": 24.441, "beta": 97.38}, "sites": [["Cs", "8f", 0.0813, 0.3122, 0.0762], ["Cs", "8f", 0.1681, 0.0627, 0.4238], ["Cd", "4e", 0, 0.4395, 0.25], ["Cd", "4e", 0, 0.9357, 0.25], ["Cd", "8f", 0.2478, 0.3127, 0.75], ["In", "8f", 0.0321, 0.3124, 0.8782], ["In", "8f", 0.218, 0.0625, 0.6221], ["Te", "8f", 0.0756, 0.1875, 0.552], ["Te", "8f", 0.0979, 0.0718, 0.1795], ["Te", "8f", 0.1172, 0.4477, 0.6793], ["Te", "8f", 0.1331, 0.3033, 0.3205], ["Te", "8f", 0.1525, 0.1774, 0.8206], ["Te", "8f", 0.1746, 0.4374, 0.9479]]}}, "measured": ["Measured at an unlisted temperature: a = 12.523 Å, b = 12.517 Å, c = 24.441 Å and β = 97.38° (Li et al., Chemistry of Materials, 2013; COD 4001777). The relaxed volume is 2.9% larger. In the measured cell, the relaxed fractional coordinates put every atom within 0.04 Å of its measured place."], "notes_on_the_results": {"notes": ["Relaxed CsCdInTe₃: space group C2/c, 48 atoms in the primitive cell, 40.74 Å³ per atom, 5.05 g/cm³", "Neighbours: Cs1 and Cs2 have 8 Te (6 at 3.88 to 3.97 and 2 at 4.47 to 4.55 Å) and 2 Cs at 4.46 to 4.48 Å. Cd1, Cd2 and Cd3 have 4 Te at 2.80 to 2.83 Å [CdTe₄ tetrahedron, angles 105 to 118°]. In1 and In2 have 4 Te at 2.78 to 2.82 Å [InTe₄ tetrahedron, angles 105 to 120°]. Te1 and Te6 have 2 In at 2.81 to 2.82 Å (105° apart) and 4 Cs (2 at 3.88 to 3.89 and 2 at 4.47 to 4.55 Å). Te2, Te3, Te4 and Te5 have 1 In at 2.78 to 2.79 Å, 2 Cd at 2.80 to 2.83 Å and 2 Cs at 3.95 to 3.97 Å.", "Formation energy: −0.650 eV per atom, from bcc Cs (space group Im-3m), hcp Cd (space group P6_3/mmc), tetragonal In (space group I4/mmm) and trigonal Te (space group P3_121).", "Magnetism: no moments survive from a start with parallel spins.", "Band gap (MS2): 1.53 eV, direct, at Γ. Spin–orbit coupling, which is left out, may narrow this gap. In our tests on 257 tellurides, pooled over methods from PBE and r²SCAN to hybrids and G₀W₀, it took 0.2 eV off the gap in the median, and up to 0.6."]}, "run_times": {"this_calculation": ["The learned potential PET-MAD, first guess at the structure, which DFT may not use (48 atoms): 14 s on 4 vCPUs (AMD EPYC).", "VASP, MS2 single point (48 atoms, 4 k-points, spin-polarised, light settings): 22 min on 16 vCPUs (AMD EPYC).", "The learned potential PET-OMat, finite-difference Hessian to precondition DFT's relaxation, 2 runs (48 atoms): 17 to 21 s each on 4 vCPUs (AMD EPYC).", "VASP, MS2 relaxation, 2 runs (48 atoms): 50 min (15 k-points, 3 steps) and 60 min (4 k-points, 5 steps) on 32 vCPUs (AMD EPYC).", "VASP, MS2 single point with band energies (48 atoms, 9 k-points, bands at 38 k-points): 96 min on 16 vCPUs (AMD EPYC).", "Together these used 90 vCPU-hours."]}}